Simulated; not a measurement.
{"formula": "BiS2", "space_group": "C2/m", "property": "band gap", "method": {"name": "HSE06, without phonons or spin–orbit coupling, but for the values that name the coupling", "program": "dft", "known_error": "In our tests on 56 compounds of Tl, Pb or Bi, HSE06 without spin–orbit coupling missed the measured gap by 0.5 eV on average, and was usually too wide."}, "notes": ["HSE06's band edges were sought on its k-mesh, at points where the ground state's bands lie at or near their edges, and where its own levels pointed to a narrower gap. So a place that symmetry doesn't fix is usually taken from those bands, and is only rough.", "The change that spin–orbit coupling makes to the gap is from HSE06 made self-consistent with it.", "In our tests on 16 gaps under 4 eV, HSE06 with the coupling was 0.2 eV narrower than measured on average, and it can be 1 eV narrower in an ionic crystal.", "Coordinates of k are in the reciprocal axes of the conventional cell."], "values": {"band_gap_eV": 1.69, "gap_type": "indirect", "valence_top_at": "near k = (1.01, 0.28, −0.47)", "conduction_bottom_at": "near k = (0.62, 0, −0.69)", "least_direct_gap_eV": 1.91, "least_direct_gap_at": "near k = (0.33, 0, −0.12)", "band_gap_with_spin_orbit_eV": 1.23, "gap_type_with_spin_orbit": "indirect, but nearly direct", "least_direct_gap_with_spin_orbit_eV": 1.26}, "measured": ["Measured: band gap 1.1 eV (monoclinic high-pressure phase, powder, UV-Vis-NIR spectroscopy).", "Measured: optical gap 1.1 eV (at an unstated temperature, by UV-Vis-NIR spectroscopy)."], "structure": {"cell": {"a": 15.835, "b": 4.021, "c": 11.404, "beta": 127.47}, "sites": [["Bi", "4i", 0.1053, 0, 0.3844], ["Bi", "4i", 0.203, 0, 0.1047], ["S", "4i", 0.1565, 0, 0.841], ["S", "4i", 0.2866, 0, 0.6509], ["S", "4i", 0.4229, 0, 0.4653], ["S", "4i", 0.4642, 0, 0.052]], "relaxed_in": "r²SCAN+rVV10", "starting_structure": "a calculated one from the Materials Project"}, "ground_state": {"method": "r²SCAN+rVV10", "program": "dft", "energy_above_hull_meV_per_atom": 11, "band_gap_eV": 1.3, "band_gap_with_spin_orbit_eV": 0.9, "magnetic_order": "none"}, "run_times": {"this_property": ["HSE06 single point with band energies, 2 runs (12 atoms): 1.9 min (24 k-points, bands at 4 k-points) and 3.5 min (81 k-points, bands at 7 k-points) on 16 vCPUs (Intel Xeon).", "HSE06+SOC single point with band energies (12 atoms, 24 k-points, bands at 4 k-points): 14 min on 16 vCPUs (AMD EPYC).", "Together these used 5.3 vCPU-hours."]}}